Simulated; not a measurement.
{"material": "amorphous La₀.₈B₀.₂O₁.₅ on 4H-SiC", "family": "amorphous insulators on GaN and silicon carbide", "design": {"channel": "4H-SiC", "host": "La", "guest": "B", "share": 0.2, "nitrogen": 0}, "what": "one periodic stack of amorphous La₀.₈B₀.₂O₁.₅ and 4H-SiC(0001), with two interfaces", "formula": "La29B7C120H24O66Si120", "method": "Quenched from the melt with the learned potential PET-MAD, and partly relaxed in r²SCAN with the channel's inner planes held. The barriers use this stack's line-up, HSE06 edges for the channel, and dielectric-dependent PBE0 edges for the vibrating glass. The channel is two mirrored halves, whose backs are capped with hydrogen and face each other across a gap.", "check_against_measurements": {"summary": "Barriers for holes were compared with 18 photoemission values from three groups, mostly of simple oxides on GaN. A change of insulator within one group's values was 0.63 eV off, against 1.03 eV for predicting no change, but among the metal oxides alone it was hardly better than predicting no change. Barriers for electrons failed the same check (1.6 eV off, no better than no change), and oxynitrides, the interface's own dipole and the other properties are unchecked.", "properties": {"barrier for holes": {"bar": "missed, with an error in a change of 0.63 eV, where 0.5 was allowed and predicting no change gives 1.03", "least_change_taken_as_resolved": "0.65 eV"}}, "failed": {"barrier for electrons": "an error in a change of 1.63 eV, against a bar of 0.50 and 1.60 for predicting no change"}}, "caveats": ["The hybrid's gaps of these glasses can miss those of real films by about 2 eV either way. Silica's is 9.9 eV against a measured 8.9 (Afanas'ev and Stesmans, 2000), and MgO's barriers on GaN are 2.3 eV for holes and 0.1 for electrons, against a measured 1.2 and 2.8 (Supardan and colleagues, 2019)."], "caution": "Some of these results are doubtful; see the notes after them.", "quench_ps": 13.8, "barriers_ev": {"electrons": -0.032, "holes": 2.532}, "r2scan_gap_at_one_k_point_ev": 1.698, "largest_force_left_ev_angstrom": 0.05, "structure_from_learned_potential": {"lattice_angstrom": [[9.228, 5.328, 0.0], [-9.228, 5.328, 0.0], [0.0, 0.0, 45.915]], "sites_fractional": [["Si", 0.9975, 0.5035, 0.5957], ["Si", 0.1629, 0.8328, 0.5976], ["Si", 0.0015, 0.0029, 0.5938], ["Si", 0.1655, 0.3293, 0.5945], ["Si", 0.3327, 0.6679, 0.5975], ["Si", 0.3335, 0.1632, 0.5975], ["Si", 0.4974, 0.495, 0.5985], ["Si", 0.67, 0.8401, 0.5967], ["Si", 0.5013, 0.0004, 0.5983], ["Si", 0.6684, 0.3305, 0.5987], ["Si", 0.8315, 0.6697, 0.598], ["Si", 0.8406, 0.1685, 0.594], ["C", 0.1671, 0.6686, 0.5832], ["C", 0.3337, 0.9977, 0.5838], ["C", 0.1699, 0.1666, 0.5816], ["C", 0.3327, 0.4993, 0.5842], ["C", 0.4999, 0.834, 0.5838], ["C", 0.5013, 0.3313, 0.5844], ["C", 0.6631, 0.6668, 0.5845], ["C", 0.8348, 0.0007, 0.5812], ["C", 0.6694, 0.1656, 0.5839], ["C", 0.8296, 0.501, 0.5834], ["C", 0.9985, 0.8338, 0.5831], ["C", 0.0027, 0.3375, 0.5819], ["Si", 0.1671, 0.6674, 0.5421], ["Si", 0.3334, 0.9994, 0.5425], ["Si", 0.1678, 0.1667, 0.5412], ["Si", 0.3335, 0.5001, 0.5423], ["Si", 0.4996, 0.8335, 0.5424], ["Si", 0.5006, 0.3332, 0.5427], ["Si", 0.6657, 0.6663, 0.5427], ["Si", 0.833, 0.9996, 0.5409], ["Si", 0.6666, 0.1665, 0.5423], ["Si", 0.8319, 0.5001, 0.5423], ["Si", 0.9997, 0.833, 0.5419], ["Si", 0.0005, 0.3344, 0.5412], ["C", 0.1667, 0.5, 0.5284], ["C", 0.3333, 0.8333, 0.5284], ["C", 0.1667, 1.0, 0.5284], ["C", 0.3333, 0.3333, 0.5284], ["C", 0.5, 0.6667, 0.5284], ["C", 0.5, 0.1667, 0.5284], ["C", 0.6667, 0.5, 0.5284], ["C", 0.8333, 0.8333, 0.5284], ["C", 0.6667, 1.0, 0.5284], ["C", 0.8333, 0.3333, 0.5284], ["C", 0.0, 0.6667, 0.5284], ["C", 0.0, 0.1667, 0.5284], ["Si", 0.1667, 0.5, 0.4872], ["Si", 0.3333, 0.8333, 0.4872], ["Si", 0.1667, 1.0, 0.4872], ["Si", 0.3333, 0.3333, 0.4872], ["Si", 0.5, 0.6667, 0.4872], ["Si", 0.5, 0.1667, 0.4872], ["Si", 0.6667, 0.5, 0.4872], ["Si", 0.8333, 0.8333, 0.4872], ["Si", 0.6667, 1.0, 0.4872], ["Si", 0.8333, 0.3333, 0.4872], ["Si", 0.0, 0.6667, 0.4872], ["Si", 0.0, 0.1667, 0.4872], ["C", 0.1667, 0.6667, 0.4734], ["C", 0.3333, 0.0, 0.4734], ["C", 0.1667, 0.1667, 0.4734], ["C", 0.3333, 0.5, 0.4734], ["C", 0.5, 0.8333, 0.4734], ["C", 0.5, 0.3333, 0.4734], ["C", 0.6667, 0.6667, 0.4734], ["C", 0.8333, 0.0, 0.4734], ["C", 0.6667, 0.1667, 0.4734], ["C", 0.8333, 0.5, 0.4734], ["C", 0.0, 0.8333, 0.4734], ["C", 0.0, 0.3333, 0.4734], ["Si", 0.1667, 0.6667, 0.4323], ["Si", 0.3333, 0.0, 0.4323], ["Si", 0.1667, 0.1667, 0.4323], ["Si", 0.3333, 0.5, 0.4323], ["Si", 0.5, 0.8333, 0.4323], ["Si", 0.5, 0.3333, 0.4323], ["Si", 0.6667, 0.6667, 0.4323], ["Si", 0.8333, 0.0, 0.4323], ["Si", 0.6667, 0.1667, 0.4323], ["Si", 0.8333, 0.5, 0.4323], ["Si", 0.0, 0.8333, 0.4323], ["Si", 0.0, 0.3333, 0.4323], ["C", 1.0, 0.5, 0.4187], ["C", 0.1667, 0.8333, 0.4187], ["C", 0.0, 0.0, 0.4187], ["C", 0.1667, 0.3333, 0.4187], ["C", 0.3333, 0.6667, 0.4187], ["C", 0.3333, 0.1667, 0.4187], ["C", 0.5, 0.5, 0.4187], ["C", 0.6667, 0.8333, 0.4187], ["C", 0.5, 1.0, 0.4187], ["C", 0.6667, 0.3333, 0.4187], ["C", 0.8333, 0.6667, 0.4187], ["C", 0.8333, 0.1667, 0.4187], ["Si", 1.0, 0.5, 0.3775], ["Si", 0.1667, 0.8333, 0.3775], ["Si", 0.0, 0.0, 0.3775], ["Si", 0.1667, 0.3333, 0.3775], ["Si", 0.3333, 0.6667, 0.3775], ["Si", 0.3333, 0.1667, 0.3775], ["Si", 0.5, 0.5, 0.3775], ["Si", 0.6667, 0.8333, 0.3775], ["Si", 0.5, 1.0, 0.3775], ["Si", 0.6667, 0.3333, 0.3775], ["Si", 0.8333, 0.6667, 0.3775], ["Si", 0.8333, 0.1667, 0.3775], ["C", 0.1667, 0.6667, 0.3638], ["C", 0.3333, 0.0, 0.3638], ["C", 0.1667, 0.1667, 0.3638], ["C", 0.3333, 0.5, 0.3638], ["C", 0.5, 0.8333, 0.3638], ["C", 0.5, 0.3333, 0.3638], ["C", 0.6667, 0.6667, 0.3638], ["C", 0.8333, 0.0, 0.3638], ["C", 0.6667, 0.1667, 0.3638], ["C", 0.8333, 0.5, 0.3638], ["C", 0.0, 0.8333, 0.3638], ["C", 0.0, 0.3333, 0.3638], ["H", 0.1667, 0.6667, 0.3405], ["H", 0.3333, 0.0, 0.3405], ["H", 0.1667, 0.1667, 0.3405], ["H", 0.3333, 0.5, 0.3405], ["H", 0.5, 0.8333, 0.3405], ["H", 0.5, 0.3333, 0.3405], ["H", 0.6667, 0.6667, 0.3405], ["H", 0.8333, 0.0, 0.3405], ["H", 0.6667, 0.1667, 0.3405], ["H", 0.8333, 0.5, 0.3405], ["H", 0.0, 0.8333, 0.3405], ["H", 0.0, 0.3333, 0.3405], ["Si", 0.9971, 0.5046, 0.0006], ["Si", 0.174, 0.8401, 0.0011], ["Si", 0.0031, 0.0007, 0.9986], ["Si", 0.1689, 0.3275, 0.9998], ["Si", 0.3188, 0.6551, 0.0005], ["Si", 0.341, 0.1692, 1.0], ["Si", 0.4975, 0.5037, 0.9997], ["Si", 0.6683, 0.8339, 0.9995], ["Si", 0.501, 0.9975, 0.9981], ["Si", 0.666, 0.3341, 0.9993], ["Si", 0.8313, 0.6675, 0.9996], ["Si", 0.8348, 0.1678, 0.9973], ["C", 0.1632, 0.6683, 0.0148], ["C", 0.3402, 0.0037, 0.0141], ["C", 0.1691, 0.1633, 0.0134], ["C", 0.3297, 0.496, 0.0142], ["C", 0.4957, 0.8272, 0.0119], ["C", 0.5024, 0.3381, 0.0134], ["C", 0.6665, 0.6684, 0.0135], ["C", 0.8354, 0.0021, 0.0122], ["C", 0.6681, 0.1662, 0.0121], ["C", 0.8302, 0.5007, 0.0137], ["C", 0.0007, 0.834, 0.0128], ["C", 0.0013, 0.3346, 0.0118], ["Si", 0.1661, 0.667, 0.0553], ["Si", 0.3351, 0.0009, 0.0549], ["Si", 0.167, 0.1658, 0.0547], ["Si", 0.3327, 0.4991, 0.055], ["Si", 0.4991, 0.8322, 0.0541], ["Si", 0.5005, 0.3343, 0.0546], ["Si", 0.6666, 0.6669, 0.0548], ["Si", 0.8338, 0.0007, 0.0542], ["Si", 0.667, 0.1665, 0.054], ["Si", 0.8325, 0.5001, 0.0548], ["Si", 0.9999, 0.8336, 0.0545], ["Si", 0.9999, 0.3332, 0.0541], ["C", 0.1667, 0.5, 0.0684], ["C", 0.3333, 0.8333, 0.0684], ["C", 0.1667, 1.0, 0.0684], ["C", 0.3333, 0.3333, 0.0684], ["C", 0.5, 0.6667, 0.0684], ["C", 0.5, 0.1667, 0.0684], ["C", 0.6667, 0.5, 0.0684], ["C", 0.8333, 0.8333, 0.0684], ["C", 0.6667, 1.0, 0.0684], ["C", 0.8333, 0.3333, 0.0684], ["C", 0.0, 0.6667, 0.0684], ["C", 0.0, 0.1667, 0.0684], ["Si", 0.1667, 0.5, 0.1097], ["Si", 0.3333, 0.8333, 0.1097], ["Si", 0.1667, 1.0, 0.1097], ["Si", 0.3333, 0.3333, 0.1097], ["Si", 0.5, 0.6667, 0.1097], ["Si", 0.5, 0.1667, 0.1097], ["Si", 0.6667, 0.5, 0.1097], ["Si", 0.8333, 0.8333, 0.1097], ["Si", 0.6667, 1.0, 0.1097], ["Si", 0.8333, 0.3333, 0.1097], ["Si", 0.0, 0.6667, 0.1097], ["Si", 0.0, 0.1667, 0.1097], ["C", 0.1667, 0.6667, 0.1234], ["C", 0.3333, 0.0, 0.1234], ["C", 0.1667, 0.1667, 0.1234], ["C", 0.3333, 0.5, 0.1234], ["C", 0.5, 0.8333, 0.1234], ["C", 0.5, 0.3333, 0.1234], ["C", 0.6667, 0.6667, 0.1234], ["C", 0.8333, 0.0, 0.1234], ["C", 0.6667, 0.1667, 0.1234], ["C", 0.8333, 0.5, 0.1234], ["C", 0.0, 0.8333, 0.1234], ["C", 0.0, 0.3333, 0.1234], ["Si", 0.1667, 0.6667, 0.1645], ["Si", 0.3333, 0.0, 0.1645], ["Si", 0.1667, 0.1667, 0.1645], ["Si", 0.3333, 0.5, 0.1645], ["Si", 0.5, 0.8333, 0.1645], ["Si", 0.5, 0.3333, 0.1645], ["Si", 0.6667, 0.6667, 0.1645], ["Si", 0.8333, 0.0, 0.1645], ["Si", 0.6667, 0.1667, 0.1645], ["Si", 0.8333, 0.5, 0.1645], ["Si", 0.0, 0.8333, 0.1645], ["Si", 0.0, 0.3333, 0.1645], ["C", 1.0, 0.5, 0.1781], ["C", 0.1667, 0.8333, 0.1781], ["C", 0.0, 0.0, 0.1781], ["C", 0.1667, 0.3333, 0.1781], ["C", 0.3333, 0.6667, 0.1781], ["C", 0.3333, 0.1667, 0.1781], ["C", 0.5, 0.5, 0.1781], ["C", 0.6667, 0.8333, 0.1781], ["C", 0.5, 1.0, 0.1781], ["C", 0.6667, 0.3333, 0.1781], ["C", 0.8333, 0.6667, 0.1781], ["C", 0.8333, 0.1667, 0.1781], ["Si", 1.0, 0.5, 0.2193], ["Si", 0.1667, 0.8333, 0.2193], ["Si", 0.0, 0.0, 0.2193], ["Si", 0.1667, 0.3333, 0.2193], ["Si", 0.3333, 0.6667, 0.2193], ["Si", 0.3333, 0.1667, 0.2193], ["Si", 0.5, 0.5, 0.2193], ["Si", 0.6667, 0.8333, 0.2193], ["Si", 0.5, 1.0, 0.2193], ["Si", 0.6667, 0.3333, 0.2193], ["Si", 0.8333, 0.6667, 0.2193], ["Si", 0.8333, 0.1667, 0.2193], ["C", 0.1667, 0.6667, 0.2331], ["C", 0.3333, 0.0, 0.2331], ["C", 0.1667, 0.1667, 0.2331], ["C", 0.3333, 0.5, 0.2331], ["C", 0.5, 0.8333, 0.2331], ["C", 0.5, 0.3333, 0.2331], ["C", 0.6667, 0.6667, 0.2331], ["C", 0.8333, 0.0, 0.2331], ["C", 0.6667, 0.1667, 0.2331], ["C", 0.8333, 0.5, 0.2331], ["C", 0.0, 0.8333, 0.2331], ["C", 0.0, 0.3333, 0.2331], ["H", 0.1667, 0.6667, 0.2564], ["H", 0.3333, 0.0, 0.2564], ["H", 0.1667, 0.1667, 0.2564], ["H", 0.3333, 0.5, 0.2564], ["H", 0.5, 0.8333, 0.2564], ["H", 0.5, 0.3333, 0.2564], ["H", 0.6667, 0.6667, 0.2564], ["H", 0.8333, 0.0, 0.2564], ["H", 0.6667, 0.1667, 0.2564], ["H", 0.8333, 0.5, 0.2564], ["H", 0.0, 0.8333, 0.2564], ["H", 0.0, 0.3333, 0.2564], ["La", 0.7213, 0.1281, 0.6687], ["O", 0.9557, 0.5717, 0.8125], ["O", 0.9912, 0.5072, 0.6308], ["O", 0.1486, 0.8301, 0.6331], ["La", 0.728, 0.073, 0.827], ["O", 0.2257, 0.0136, 0.6938], ["O", 0.4841, 0.4833, 0.6344], ["La", 0.3927, 0.453, 0.8684], ["O", 0.6643, 0.3345, 0.9634], ["O", 0.0002, 0.1522, 0.6716], ["O", 0.8402, 0.1685, 0.9605], ["O", 0.4715, 0.2928, 0.8953], ["La", 0.676, 0.5797, 0.7327], ["O", 0.6461, 0.4398, 0.7749], ["B", 0.0086, 0.5517, 0.7215], ["O", 0.4516, 0.1009, 0.7566], ["La", 0.3278, 0.6418, 0.7309], ["O", 0.87, 0.5265, 0.723], ["O", 0.0074, 0.9075, 0.906], ["O", 0.5633, 0.7181, 0.7508], ["La", 0.4646, 0.7322, 0.9354], ["O", 0.826, 0.6684, 0.9635], ["O", 0.5511, 0.1507, 0.8688], ["La", 0.0294, 0.7178, 0.9354], ["O", 0.9113, 0.0819, 0.8628], ["O", 0.9042, 0.3469, 0.6825], ["La", 0.2242, 0.1608, 0.9285], ["O", 0.2132, 0.3436, 0.9024], ["O", 0.8779, 0.1712, 0.6296], ["La", 0.0753, 0.0504, 0.8275], ["O", 0.677, 0.8384, 0.9632], ["La", 0.3645, 0.2756, 0.6742], ["O", 0.466, 0.293, 0.8434], ["La", 0.4023, 0.347, 0.7947], ["O", 0.3269, 0.154, 0.6327], ["O", 0.6754, 0.3182, 0.6343], ["La", 0.8072, 0.5054, 0.6673], ["O", 0.1088, 0.6471, 0.7007], ["B", 0.4538, 0.9783, 0.765], ["O", 0.8173, 0.9258, 0.8072], ["La", 0.1448, 0.942, 0.752], ["O", 0.5331, 0.5795, 0.8188], ["La", 0.5609, 0.6911, 0.6636], ["O", 0.8598, 0.7667, 0.7612], ["La", 0.4478, 0.7251, 0.7997], ["O", 0.8715, 0.2183, 0.7817], ["O", 0.0928, 0.8263, 0.8021], ["La", 0.3156, 0.8857, 0.6678], ["O", 0.2785, 0.6213, 0.9656], ["O", 0.1791, 0.6698, 0.8964], ["B", 0.0902, 0.7031, 0.8113], ["O", 0.5555, 0.9353, 0.9051], ["O", 0.5786, 0.9927, 0.7786], ["La", 0.7928, 0.6738, 0.807], ["O", 0.9897, 0.5165, 0.9651], ["O", 0.1855, 0.9839, 0.869], ["O", 0.5476, 0.6211, 0.9015], ["O", 0.2883, 0.4894, 0.7753], ["La", 0.3721, 0.8915, 0.8715], ["B", 0.4983, 0.2443, 0.8686], ["La", 0.9703, 0.5448, 0.8678], ["O", 0.7639, 0.1185, 0.7206], ["O", 0.584, 0.3831, 0.6957], ["O", 0.8316, 0.6813, 0.6333], ["O", 0.1918, 0.8544, 0.9659], ["O", 0.5176, 0.8739, 0.839], ["O", 0.5079, 0.0055, 0.6342], ["La", 0.0252, 0.2478, 0.7203], ["O", 0.4934, 0.5208, 0.9643], ["B", 0.0064, 0.1621, 0.6407], ["B", 0.0471, 0.8844, 0.8786], ["O", 0.9548, 0.7712, 0.8609], ["O", 0.141, 0.2973, 0.6307], ["La", 0.078, 0.4094, 0.8019], ["O", 0.3586, 0.177, 0.9645], ["La", 0.778, 0.9418, 0.7557], ["O", 0.1818, 0.1218, 0.7817], ["O", 0.3378, 0.8419, 0.7594], ["B", 0.9191, 0.2055, 0.8737], ["La", 0.1381, 0.4811, 0.6625], ["O", 0.4512, 0.7942, 0.691], ["O", 0.928, 0.3068, 0.853], ["La", 0.6398, 0.5007, 0.9308], ["La", 0.073, 0.4031, 0.9349], ["O", 0.007, 0.0045, 0.9622], ["O", 0.2059, 0.6882, 0.8211], ["O", 0.0035, 0.0316, 0.6294], ["O", 0.2019, 0.3119, 0.8279], ["O", 0.8396, 0.4916, 0.907], ["O", 0.1708, 0.3091, 0.964], ["O", 0.7658, 0.7234, 0.6905], ["La", 0.7137, 0.2685, 0.7532], ["La", 0.6416, 0.1637, 0.9284], ["O", 0.274, 0.4298, 0.6984], ["O", 0.5087, 0.9916, 0.9625], ["O", 0.9938, 0.0217, 0.7259], ["O", 0.8885, 0.2123, 0.9025], ["La", 0.986, 0.9126, 0.675], ["La", 0.8383, 0.9749, 0.9279], ["O", 0.0544, 0.4805, 0.7404], ["O", 0.3309, 0.6672, 0.6334], ["O", 0.6838, 0.8664, 0.6321]]}, "structure_after_r2scan": {"lattice_angstrom": [[9.228, 5.328, 0.0], [-9.228, 5.328, 0.0], [0.0, 0.0, 45.915]], "sites_fractional": [["Si", 0.9983, 0.5023, 0.5957], ["Si", 0.1634, 0.8324, 0.5982], ["Si", 0.0007, 0.0011, 0.5932], ["Si", 0.1653, 0.3273, 0.5941], ["Si", 0.3326, 0.6678, 0.5977], ["Si", 0.332, 0.1623, 0.597], ["Si", 0.4953, 0.494, 0.5982], ["Si", 0.6695, 0.8392, 0.5974], ["Si", 0.503, 0.001, 0.5987], ["Si", 0.666, 0.3306, 0.5988], ["Si", 0.8308, 0.6685, 0.5987], ["Si", 0.8407, 0.1675, 0.5943], ["C", 0.1668, 0.6682, 0.5835], ["C", 0.3341, 0.9971, 0.5842], ["C", 0.1689, 0.1651, 0.5811], ["C", 0.3316, 0.4988, 0.584], ["C", 0.5002, 0.8339, 0.5841], ["C", 0.4999, 0.3308, 0.5841], ["C", 0.6632, 0.6661, 0.585], ["C", 0.8336, 0.9995, 0.5812], ["C", 0.67, 0.1665, 0.5844], ["C", 0.83, 0.5006, 0.584], ["C", 0.9982, 0.832, 0.5835], ["C", 0.0024, 0.3363, 0.582], ["Si", 0.1671, 0.6675, 0.5423], ["Si", 0.3335, 0.999, 0.5426], ["Si", 0.1677, 0.1665, 0.541], ["Si", 0.3331, 0.5, 0.5423], ["Si", 0.4997, 0.8335, 0.5426], ["Si", 0.5003, 0.333, 0.5426], ["Si", 0.6658, 0.6663, 0.5429], ["Si", 0.8325, 0.9993, 0.541], ["Si", 0.6669, 0.1665, 0.5424], ["Si", 0.832, 0.5002, 0.5425], ["Si", 0.9996, 0.8324, 0.5421], ["Si", 0.0004, 0.3342, 0.5413], ["C", 0.1667, 0.5, 0.5284], ["C", 0.3333, 0.8333, 0.5284], ["C", 0.1667, 1.0, 0.5284], ["C", 0.3333, 0.3333, 0.5284], ["C", 0.5, 0.6667, 0.5284], ["C", 0.5, 0.1667, 0.5284], ["C", 0.6667, 0.5, 0.5284], ["C", 0.8333, 0.8333, 0.5284], ["C", 0.6667, 1.0, 0.5284], ["C", 0.8333, 0.3333, 0.5284], ["C", 0.0, 0.6667, 0.5284], ["C", 0.0, 0.1667, 0.5284], ["Si", 0.1667, 0.5, 0.4872], ["Si", 0.3333, 0.8333, 0.4872], ["Si", 0.1667, 1.0, 0.4872], ["Si", 0.3333, 0.3333, 0.4872], ["Si", 0.5, 0.6667, 0.4872], ["Si", 0.5, 0.1667, 0.4872], ["Si", 0.6667, 0.5, 0.4872], ["Si", 0.8333, 0.8333, 0.4872], ["Si", 0.6667, 1.0, 0.4872], ["Si", 0.8333, 0.3333, 0.4872], ["Si", 0.0, 0.6667, 0.4872], ["Si", 0.0, 0.1667, 0.4872], ["C", 0.1667, 0.6667, 0.4734], ["C", 0.3333, 0.0, 0.4734], ["C", 0.1667, 0.1667, 0.4734], ["C", 0.3333, 0.5, 0.4734], ["C", 0.5, 0.8333, 0.4734], ["C", 0.5, 0.3333, 0.4734], ["C", 0.6667, 0.6667, 0.4734], ["C", 0.8333, 0.0, 0.4734], ["C", 0.6667, 0.1667, 0.4734], ["C", 0.8333, 0.5, 0.4734], ["C", 0.0, 0.8333, 0.4734], ["C", 0.0, 0.3333, 0.4734], ["Si", 0.1667, 0.6667, 0.4323], ["Si", 0.3333, 0.0, 0.4323], ["Si", 0.1667, 0.1667, 0.4323], ["Si", 0.3333, 0.5, 0.4323], ["Si", 0.5, 0.8333, 0.4323], ["Si", 0.5, 0.3333, 0.4323], ["Si", 0.6667, 0.6667, 0.4323], ["Si", 0.8333, 0.0, 0.4323], ["Si", 0.6667, 0.1667, 0.4323], ["Si", 0.8333, 0.5, 0.4323], ["Si", 0.0, 0.8333, 0.4323], ["Si", 0.0, 0.3333, 0.4323], ["C", 1.0, 0.5, 0.4187], ["C", 0.1667, 0.8333, 0.4187], ["C", 0.0, 0.0, 0.4187], ["C", 0.1667, 0.3333, 0.4187], ["C", 0.3333, 0.6667, 0.4187], ["C", 0.3333, 0.1667, 0.4187], ["C", 0.5, 0.5, 0.4187], ["C", 0.6667, 0.8333, 0.4187], ["C", 0.5, 1.0, 0.4187], ["C", 0.6667, 0.3333, 0.4187], ["C", 0.8333, 0.6667, 0.4187], ["C", 0.8333, 0.1667, 0.4187], ["Si", 1.0, 0.5, 0.3775], ["Si", 0.1667, 0.8333, 0.3775], ["Si", 0.0, 0.0, 0.3775], ["Si", 0.1667, 0.3333, 0.3775], ["Si", 0.3333, 0.6667, 0.3775], ["Si", 0.3333, 0.1667, 0.3775], ["Si", 0.5, 0.5, 0.3775], ["Si", 0.6667, 0.8333, 0.3775], ["Si", 0.5, 1.0, 0.3775], ["Si", 0.6667, 0.3333, 0.3775], ["Si", 0.8333, 0.6667, 0.3775], ["Si", 0.8333, 0.1667, 0.3775], ["C", 0.1667, 0.6667, 0.3638], ["C", 0.3333, 0.0, 0.3638], ["C", 0.1667, 0.1667, 0.3638], ["C", 0.3333, 0.5, 0.3638], ["C", 0.5, 0.8333, 0.3638], ["C", 0.5, 0.3333, 0.3638], ["C", 0.6667, 0.6667, 0.3638], ["C", 0.8333, 0.0, 0.3638], ["C", 0.6667, 0.1667, 0.3638], ["C", 0.8333, 0.5, 0.3638], ["C", 0.0, 0.8333, 0.3638], ["C", 0.0, 0.3333, 0.3638], ["H", 0.1667, 0.6667, 0.3405], ["H", 0.3333, 0.0, 0.3405], ["H", 0.1667, 0.1667, 0.3405], ["H", 0.3333, 0.5, 0.3405], ["H", 0.5, 0.8333, 0.3405], ["H", 0.5, 0.3333, 0.3405], ["H", 0.6667, 0.6667, 0.3405], ["H", 0.8333, 0.0, 0.3405], ["H", 0.6667, 0.1667, 0.3405], ["H", 0.8333, 0.5, 0.3405], ["H", 0.0, 0.8333, 0.3405], ["H", 0.0, 0.3333, 0.3405], ["Si", 0.9968, 0.5031, 0.0011], ["Si", 0.1723, 0.8408, 0.0013], ["Si", 0.0014, 0.0005, 0.9989], ["Si", 0.1695, 0.3279, 0.0004], ["Si", 0.3184, 0.6556, 0.0011], ["Si", 0.3404, 0.1691, 0.0004], ["Si", 0.4981, 0.5041, 0.0003], ["Si", 0.6683, 0.8335, 1.0], ["Si", 0.4997, 0.9971, 0.9986], ["Si", 0.6655, 0.3337, 0.9997], ["Si", 0.8316, 0.6667, 1.0], ["Si", 0.8337, 0.1675, 0.9978], ["C", 0.1626, 0.6689, 0.0149], ["C", 0.3391, 0.0033, 0.0144], ["C", 0.1684, 0.1629, 0.0137], ["C", 0.3301, 0.4967, 0.0145], ["C", 0.4957, 0.8273, 0.0121], ["C", 0.5019, 0.3379, 0.0137], ["C", 0.6672, 0.6684, 0.0139], ["C", 0.8345, 0.0021, 0.0126], ["C", 0.6671, 0.1659, 0.0124], ["C", 0.8301, 0.4997, 0.014], ["C", 0.9997, 0.8341, 0.0131], ["C", 0.0013, 0.3339, 0.0122], ["Si", 0.1658, 0.6671, 0.0553], ["Si", 0.3348, 0.0008, 0.055], ["Si", 0.1669, 0.1656, 0.0547], ["Si", 0.3327, 0.4991, 0.0551], ["Si", 0.4989, 0.8319, 0.0542], ["Si", 0.5005, 0.3343, 0.0547], ["Si", 0.6669, 0.6669, 0.0548], ["Si", 0.8337, 0.0006, 0.0543], ["Si", 0.6668, 0.1664, 0.0541], ["Si", 0.8324, 0.4999, 0.0549], ["Si", 0.9997, 0.8335, 0.0545], ["Si", 0.9999, 0.3331, 0.0542], ["C", 0.1667, 0.5, 0.0684], ["C", 0.3333, 0.8333, 0.0684], ["C", 0.1667, 1.0, 0.0684], ["C", 0.3333, 0.3333, 0.0684], ["C", 0.5, 0.6667, 0.0684], ["C", 0.5, 0.1667, 0.0684], ["C", 0.6667, 0.5, 0.0684], ["C", 0.8333, 0.8333, 0.0684], ["C", 0.6667, 1.0, 0.0684], ["C", 0.8333, 0.3333, 0.0684], ["C", 0.0, 0.6667, 0.0684], ["C", 0.0, 0.1667, 0.0684], ["Si", 0.1667, 0.5, 0.1097], ["Si", 0.3333, 0.8333, 0.1097], ["Si", 0.1667, 1.0, 0.1097], ["Si", 0.3333, 0.3333, 0.1097], ["Si", 0.5, 0.6667, 0.1097], ["Si", 0.5, 0.1667, 0.1097], ["Si", 0.6667, 0.5, 0.1097], ["Si", 0.8333, 0.8333, 0.1097], ["Si", 0.6667, 1.0, 0.1097], ["Si", 0.8333, 0.3333, 0.1097], ["Si", 0.0, 0.6667, 0.1097], ["Si", 0.0, 0.1667, 0.1097], ["C", 0.1667, 0.6667, 0.1234], ["C", 0.3333, 0.0, 0.1234], ["C", 0.1667, 0.1667, 0.1234], ["C", 0.3333, 0.5, 0.1234], ["C", 0.5, 0.8333, 0.1234], ["C", 0.5, 0.3333, 0.1234], ["C", 0.6667, 0.6667, 0.1234], ["C", 0.8333, 0.0, 0.1234], ["C", 0.6667, 0.1667, 0.1234], ["C", 0.8333, 0.5, 0.1234], ["C", 0.0, 0.8333, 0.1234], ["C", 0.0, 0.3333, 0.1234], ["Si", 0.1667, 0.6667, 0.1645], ["Si", 0.3333, 0.0, 0.1645], ["Si", 0.1667, 0.1667, 0.1645], ["Si", 0.3333, 0.5, 0.1645], ["Si", 0.5, 0.8333, 0.1645], ["Si", 0.5, 0.3333, 0.1645], ["Si", 0.6667, 0.6667, 0.1645], ["Si", 0.8333, 0.0, 0.1645], ["Si", 0.6667, 0.1667, 0.1645], ["Si", 0.8333, 0.5, 0.1645], ["Si", 0.0, 0.8333, 0.1645], ["Si", 0.0, 0.3333, 0.1645], ["C", 1.0, 0.5, 0.1781], ["C", 0.1667, 0.8333, 0.1781], ["C", 0.0, 0.0, 0.1781], ["C", 0.1667, 0.3333, 0.1781], ["C", 0.3333, 0.6667, 0.1781], ["C", 0.3333, 0.1667, 0.1781], ["C", 0.5, 0.5, 0.1781], ["C", 0.6667, 0.8333, 0.1781], ["C", 0.5, 1.0, 0.1781], ["C", 0.6667, 0.3333, 0.1781], ["C", 0.8333, 0.6667, 0.1781], ["C", 0.8333, 0.1667, 0.1781], ["Si", 1.0, 0.5, 0.2193], ["Si", 0.1667, 0.8333, 0.2193], ["Si", 0.0, 0.0, 0.2193], ["Si", 0.1667, 0.3333, 0.2193], ["Si", 0.3333, 0.6667, 0.2193], ["Si", 0.3333, 0.1667, 0.2193], ["Si", 0.5, 0.5, 0.2193], ["Si", 0.6667, 0.8333, 0.2193], ["Si", 0.5, 1.0, 0.2193], ["Si", 0.6667, 0.3333, 0.2193], ["Si", 0.8333, 0.6667, 0.2193], ["Si", 0.8333, 0.1667, 0.2193], ["C", 0.1667, 0.6667, 0.2331], ["C", 0.3333, 0.0, 0.2331], ["C", 0.1667, 0.1667, 0.2331], ["C", 0.3333, 0.5, 0.2331], ["C", 0.5, 0.8333, 0.2331], ["C", 0.5, 0.3333, 0.2331], ["C", 0.6667, 0.6667, 0.2331], ["C", 0.8333, 0.0, 0.2331], ["C", 0.6667, 0.1667, 0.2331], ["C", 0.8333, 0.5, 0.2331], ["C", 0.0, 0.8333, 0.2331], ["C", 0.0, 0.3333, 0.2331], ["H", 0.1667, 0.6667, 0.2564], ["H", 0.3333, 0.0, 0.2564], ["H", 0.1667, 0.1667, 0.2564], ["H", 0.3333, 0.5, 0.2564], ["H", 0.5, 0.8333, 0.2564], ["H", 0.5, 0.3333, 0.2564], ["H", 0.6667, 0.6667, 0.2564], ["H", 0.8333, 0.0, 0.2564], ["H", 0.6667, 0.1667, 0.2564], ["H", 0.8333, 0.5, 0.2564], ["H", 0.0, 0.8333, 0.2564], ["H", 0.0, 0.3333, 0.2564], ["La", 0.7317, 0.0954, 0.6701], ["O", 0.9834, 0.5817, 0.8141], ["O", 0.9947, 0.5033, 0.6311], ["O", 0.1513, 0.8301, 0.6341], ["La", 0.7548, 0.0678, 0.8273], ["O", 0.2487, 0.0078, 0.6933], ["O", 0.4783, 0.4802, 0.634], ["La", 0.3848, 0.4438, 0.8702], ["O", 0.6635, 0.3337, 0.9638], ["O", 0.0052, 0.1418, 0.6714], ["O", 0.8375, 0.1686, 0.9611], ["O", 0.4661, 0.288, 0.8975], ["La", 0.7142, 0.5893, 0.7348], ["O", 0.6557, 0.4205, 0.7741], ["B", 0.025, 0.5429, 0.7219], ["O", 0.4667, 0.084, 0.7553], ["La", 0.3518, 0.6364, 0.7306], ["O", 0.8843, 0.5135, 0.7231], ["O", 0.9832, 0.8817, 0.9071], ["O", 0.5881, 0.7124, 0.7534], ["La", 0.463, 0.7258, 0.9367], ["O", 0.8282, 0.6651, 0.9639], ["O", 0.5335, 0.136, 0.8723], ["La", 0.0322, 0.7096, 0.9361], ["O", 0.9354, 0.0855, 0.8646], ["O", 0.9044, 0.3314, 0.6825], ["La", 0.2169, 0.1448, 0.93], ["O", 0.2045, 0.3252, 0.9027], ["O", 0.8818, 0.1689, 0.6299], ["La", 0.1233, 0.0692, 0.8323], ["O", 0.6772, 0.8378, 0.9637], ["La", 0.3794, 0.2806, 0.6719], ["O", 0.4141, 0.2465, 0.8465], ["La", 0.4241, 0.3557, 0.7952], ["O", 0.3206, 0.1511, 0.6321], ["O", 0.6661, 0.3225, 0.6346], ["La", 0.8191, 0.4937, 0.6664], ["O", 0.1232, 0.6349, 0.7007], ["B", 0.4722, 0.9654, 0.7651], ["O", 0.8366, 0.922, 0.8084], ["La", 0.1705, 0.9473, 0.7546], ["O", 0.5596, 0.5767, 0.8211], ["La", 0.5937, 0.6805, 0.665], ["O", 0.8977, 0.7729, 0.7638], ["La", 0.4728, 0.7245, 0.8011], ["O", 0.8852, 0.2179, 0.7836], ["O", 0.1317, 0.8387, 0.8064], ["La", 0.3301, 0.8701, 0.6672], ["O", 0.2764, 0.6223, 0.9662], ["O", 0.1857, 0.6555, 0.8983], ["B", 0.1204, 0.7107, 0.8143], ["O", 0.5644, 0.9314, 0.9065], ["O", 0.598, 0.9879, 0.7795], ["La", 0.8226, 0.6917, 0.8111], ["O", 0.9886, 0.5113, 0.9656], ["O", 0.1861, 0.9679, 0.8761], ["O", 0.5399, 0.6124, 0.9025], ["O", 0.3111, 0.4932, 0.7761], ["La", 0.3821, 0.8798, 0.8715], ["B", 0.4721, 0.2212, 0.8715], ["La", 0.9801, 0.5375, 0.869], ["O", 0.7787, 0.105, 0.7217], ["O", 0.5976, 0.4437, 0.6919], ["O", 0.8284, 0.6768, 0.6347], ["O", 0.1873, 0.8596, 0.9661], ["O", 0.5407, 0.8754, 0.8401], ["O", 0.5143, 0.0066, 0.6348], ["La", 0.0416, 0.2488, 0.7196], ["O", 0.4963, 0.5229, 0.9649], ["B", 0.0094, 0.1562, 0.6403], ["B", 0.0394, 0.8706, 0.8808], ["O", 0.9588, 0.7683, 0.8602], ["O", 0.143, 0.2923, 0.6305], ["La", 0.0948, 0.4166, 0.801], ["O", 0.3595, 0.1772, 0.965], ["La", 0.8038, 0.9398, 0.7555], ["O", 0.2203, 0.1256, 0.7862], ["O", 0.3581, 0.8264, 0.7613], ["B", 0.9309, 0.2045, 0.8746], ["La", 0.1464, 0.4743, 0.6613], ["O", 0.4784, 0.7906, 0.6913], ["O", 0.9359, 0.3025, 0.8534], ["La", 0.6396, 0.4987, 0.9316], ["La", 0.0729, 0.3974, 0.9356], ["O", 0.0036, 0.0056, 0.9626], ["O", 0.2312, 0.6886, 0.8249], ["O", 0.0035, 0.0266, 0.6287], ["O", 0.2118, 0.3237, 0.8284], ["O", 0.8434, 0.4906, 0.907], ["O", 0.1736, 0.3096, 0.9647], ["O", 0.8023, 0.7613, 0.6949], ["La", 0.7252, 0.2552, 0.7547], ["La", 0.6377, 0.1606, 0.929], ["O", 0.2783, 0.4226, 0.6982], ["O", 0.5055, 0.9902, 0.963], ["O", 0.0342, 0.0415, 0.7314], ["O", 0.8884, 0.2092, 0.9028], ["La", 0.0171, 0.9128, 0.6724], ["La", 0.8327, 0.9712, 0.9275], ["O", 0.0734, 0.4785, 0.7419], ["O", 0.3291, 0.6671, 0.6337], ["O", 0.684, 0.8634, 0.633]]}, "definitions": "The barrier for holes is the channel's valence edge less the insulator's, and that for electrons is the insulator's conduction edge less the channel's. By our own rule, the glass's valence edge passes over one filled level for every 20 anions, which in oxides usually puts it 0.2 to 0.7 eV under the highest, and with nitrogen can put it further. Its conduction edge passes over up to as many empty levels that are spread over fewer than ten atoms.", "notes_on_the_results": {"known_limit": "Against 12 measured cases on GaN and SiC, ten of this method's conduction edges were within about 0.8 eV, as often high as low. MgO's was about 3 eV too low, and that of an oxide of Al and Ti 1.5 eV too high. So a change in the barrier for electrons between insulators was no better than predicting none. "}, "run_times": ["r²SCAN and HSE06 on the channel's crystal (8 atoms): 8 s on 16 vCPUs (Intel Xeon).", "melt, quench and vibrations of the glass with PET-MAD, 6 runs (100 atoms): 1,336 to 2,156 s each on 4 vCPUs (AMD EPYC).", "r²SCAN relaxation of the glass in the DFT code, 6 runs (100 atoms): 276 to 1,097 s each on 16 vCPUs (AMD EPYC, Intel Xeon).", "levels of the glass in the DFT code, once with HSE06 and twice with dielectric-dependent PBE0, 6 runs (100 atoms): 235 to 538 s each on 16 vCPUs (AMD EPYC, Intel Xeon).", "melt and quench of the insulator on the channel with PET-MAD, 10 runs (270 atoms): 1,146 to 1,769 s each on 16 vCPUs (AMD EPYC).", "r²SCAN relaxation of the stack in the DFT code, 10 runs (366 atoms): 271 to 1,052 s each on 16 vCPUs (AMD EPYC, Intel Xeon)."]}